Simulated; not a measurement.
{"material": "R32 Ni₃Se₂(10-11) on Pm-3m SrTl(110)", "family": "joints between two conductors", "design": {"substrate": "SrTl", "film": "Ni3Se2", "fit": 1}, "method": "One abrupt interface between two stoichiometric slabs in vacuum, at 0 K, with the film strained to the substrate. Indices are on the axes of each space group's standard setting. Each crystal was relaxed beforehand in r²SCAN+rVV10 in VASP. The learned potential PET-MAD ranked its faces and endings, and with D3 chose the arrangement, and but for magnetic metals and some other magnets set the film's thinning and inner displacements and each slab's far face, which DFT holds as they are. r²SCAN+rVV10 in our DFT code (PAW, 480 eV, dipole correction) relaxed up to 6 Å on each side of the interface, and the same atoms of each slab alone, for up to three pairs of endings. The values are those of the pair with the highest work of separation less the cost of its two cuts, which is the potential's less what the bare slabs gain in DFT.", "check_against_measurements": {"summary": "The works were compared with published values for 30 pairs. The 6 pairs of solid elements, whose values rest on estimated surface energies, were 0.27 J/m² off (root mean square), but the 24 of a metal on a carbide, nitride or boride, mostly measured as liquid drops and then raised by 28% (the median by which the solid metals' calculated surface energies exceed their liquids' measured surface tensions), were 1.3 J/m² too high on average, and their differences hardly beat predicting none (1.15 against 1.26 J/m²). The work functions of 41 faces, nearly all of elements, were 0.31 eV off, and 0.11 eV too low on average. Works between other compounds, and the distance, are unchecked. About a fifth of the library was added after this comparison: most of its magnets, ordered alloys and semimetals, every crystal of over 24 atoms, and those with Pr, Nd or a noble gas.", "properties": {"work of separation": {"bar": "missed, with an error in a change of 1.18 J/m², against a bar of 0.45 and 1.44 for predicting no change", "least_change_taken_as_resolved": "1.45 J/m²"}, "contact potential": {"bar": "missed, with an error in a change of 0.41 eV, against a bar of 0.30 and 0.82 for predicting no change", "least_change_taken_as_resolved": "0.45 eV"}}}, "warnings": ["Nothing tests whether the two crystals would react, or whether this interface could be grown. Other faces, endings or oxygen contents can give very different values."], "substrate": {"formula": "SrTl", "space_group": "Pm-3m", "lattice_lengths_A": [4.033, 4.033, 4.033], "face": "(110)", "cells_in_the_ending": 1, "outer_planes_before_relaxing": "SrTl, SrTl at 2.9 Å", "bare_work_function_eV": 3.19}, "film": {"formula": "Ni3Se2", "space_group": "R32", "lattice_lengths_A": [5.96, 5.96, 7.173], "face": "(10-11)", "cells_in_the_ending": 1, "outer_planes_before_relaxing": "NiSe, Ni at 1.1 Å, NiSe at 2.1 Å", "note": "The lattice lengths are the unstrained crystal's, and the bare levels the strained film's.", "bare_work_function_eV": 4.63}, "fit": "4 cells of Ni₃Se₂(10-11) on 3 of SrTl(110), with [10-1-2] along [1-10], in 69.0 Å² and 90 atoms; the film is strained by +1.5% and −3.2% in the plane and +1.0% along its normal", "values": {"work_of_separation_J_per_m2": 1.38, "shortest_distance_across_A": 2.82, "contact_potential_eV": 1.44}, "standard_errors": {}, "definitions": {"work_of_separation_J_per_m2": "The energy to part the interface into two relaxed slabs, with the film still strained.", "shortest_distance_across_A": "The shortest distance between an atom of the substrate and one of the film.", "contact_potential_eV": "The film's work function less the substrate's, on the bare faces that join."}, "search": ["the learned potential PET-MAD, with D3's dispersion, relaxed 32 placings, and has a work of separation of 1.47 J/m² for this one", "SrTl ends, before relaxing and in one cell of its face, in SrTl, SrTl at 2.9 Å", "Ni₃Se₂ ends, before relaxing and in one cell of its face, in NiSe, Ni at 1.1 Å, NiSe at 2.1 Å", "Ni₃Se₂ is chiral, and the search may have laid it in either hand"], "other_endings": [], "bonding": "shortest distance across 2.82 Å (Ni–Tl, the film's atom first); contacts within 1.17 times their covalent radii and 0.7 Å of both atoms' shortest: Ni–Tl 5.8 per nm² at 2.82–2.88 Å, Se–Tl 2.9 per nm² at 2.90–3.09 Å, Se–Sr 8.7 per nm² at 2.92–3.61 Å, Ni–Sr 8.7 per nm² at 2.93–3.52 Å", "structure": {"cell_A": [[0.0, 5.704, 0.0], [-12.099, 0.0, 0.0], [0.0, 0.0, 38.4]], "symbols": "Sr Tl Sr Tl Sr Tl Sr Tl Sr Tl Sr Tl Sr Tl Sr Tl Sr Tl Sr Tl Sr Tl Sr Tl Sr Tl Sr Tl Sr Tl Se Ni Ni Ni Se Se Ni Ni Ni Se Se Ni Ni Ni Se Se Ni Ni Ni Se Se Ni Ni Ni Se Se Ni Ni Ni Se Se Ni Ni Ni Se Se Ni Ni Ni Se Se Ni Ni Ni Se Se Ni Ni Ni Se Se Ni Ni Ni Se Se Ni Ni Ni Se", "substrate_atoms": 30, "positions_from_the_learned_potential_A": [[-8.07, 0.01, 6.89], [-6.05, 2.87, 7.1], [-8.07, 2.85, 9.88], [-6.05, 0.0, 9.71], [-8.07, 0.0, 12.68], [-6.05, 2.85, 12.68], [-8.03, 2.84, 15.51], [-5.97, 5.66, 15.57], [-8.24, 0.02, 18.25], [-6.27, 2.63, 18.72], [-4.03, 0.01, 6.89], [-2.02, 2.87, 7.1], [-4.04, 2.85, 9.88], [-2.01, 0.0, 9.71], [-4.03, 0.0, 12.68], [-2.02, 2.85, 12.68], [-4.04, 2.81, 15.64], [-2.07, 0.01, 15.57], [-3.89, 5.44, 18.68], [-1.72, 2.7, 18.41], [-0.0, 0.01, 6.89], [-10.08, 2.87, 7.1], [-0.0, 2.85, 9.88], [-10.08, 0.0, 9.71], [0.0, 0.0, 12.68], [-10.08, 2.85, 12.68], [-0.04, 2.86, 15.42], [-10.1, 0.01, 15.38], [-11.93, 0.11, 18.33], [-10.24, 3.04, 18.09], [-7.0, 1.86, 31.51], [-7.86, 5.46, 31.21], [-8.53, 3.26, 30.36], [-4.64, 4.06, 29.25], [-6.95, 4.64, 29.23], [-6.93, 1.96, 27.18], [-7.69, 5.45, 27.16], [-8.49, 3.3, 26.11], [-4.67, 4.02, 25.07], [-6.95, 4.67, 25.02], [-6.94, 2.0, 23.02], [-7.73, 5.47, 22.97], [-8.54, 3.34, 21.84], [-7.6, 1.3, 20.89], [-7.01, 4.77, 20.78], [-0.95, 1.86, 31.51], [-1.81, 5.46, 31.21], [-2.48, 3.26, 30.36], [-10.69, 4.06, 29.25], [-0.9, 4.64, 29.23], [-0.88, 1.96, 27.18], [-1.64, 5.45, 27.16], [-2.44, 3.3, 26.11], [-10.72, 4.02, 25.04], [-0.89, 4.66, 25.01], [-0.88, 1.95, 22.93], [-1.65, 5.44, 22.93], [-2.51, 3.32, 21.86], [-1.69, 1.21, 20.79], [-1.0, 4.68, 20.74], [-10.02, 4.72, 31.51], [-10.89, 2.61, 31.21], [-11.56, 0.41, 30.36], [-7.67, 1.21, 29.25], [-9.98, 1.78, 29.23], [-9.96, 4.81, 27.18], [-10.71, 2.59, 27.16], [-11.52, 0.45, 26.11], [-7.7, 1.17, 25.07], [-9.96, 1.81, 25.01], [-10.02, 4.78, 22.91], [-10.72, 2.54, 22.91], [-11.52, 0.44, 21.75], [-10.81, 3.9, 20.76], [-9.89, 1.73, 20.65], [-3.97, 4.72, 31.51], [-4.84, 2.61, 31.21], [-5.51, 0.41, 30.36], [-1.62, 1.21, 29.25], [-3.93, 1.78, 29.23], [-3.91, 4.81, 27.18], [-4.66, 2.59, 27.16], [-5.47, 0.45, 26.11], [-1.62, 1.17, 25.04], [-3.89, 1.79, 25.05], [-3.94, 4.79, 23.0], [-4.67, 2.53, 23.03], [-5.47, 0.45, 21.91], [-4.92, 3.88, 20.95], [-3.95, 1.83, 20.79]], "relaxed_positions_A": [[-8.07, 0.01, 6.89], [-6.05, 2.87, 7.1], [-8.07, 2.85, 9.88], [-6.05, 0.0, 9.71], [-8.07, 0.0, 12.68], [-6.05, 2.85, 12.68], [-8.04, 2.83, 15.53], [-5.98, 5.63, 15.55], [-8.26, 0.03, 18.25], [-6.25, 2.64, 18.72], [-4.03, 0.01, 6.89], [-2.02, 2.87, 7.1], [-4.04, 2.85, 9.88], [-2.01, 0.0, 9.71], [-4.03, 0.0, 12.68], [-2.02, 2.85, 12.68], [-4.05, 2.8, 15.66], [-2.08, -0.01, 15.54], [-3.86, 5.44, 18.71], [-1.69, 2.71, 18.38], [-0.0, 0.01, 6.89], [-10.08, 2.87, 7.1], [-0.0, 2.85, 9.88], [-10.08, 0.0, 9.71], [0.0, 0.0, 12.68], [-10.08, 2.85, 12.68], [-0.04, 2.86, 15.42], [-10.09, -0.0, 15.35], [-11.95, 0.09, 18.29], [-10.28, 3.03, 18.1], [-6.99, 1.83, 31.52], [-7.85, 5.43, 31.22], [-8.52, 3.23, 30.37], [-4.63, 4.03, 29.26], [-6.94, 4.6, 29.24], [-6.92, 1.92, 27.2], [-7.68, 5.41, 27.17], [-8.48, 3.27, 26.12], [-4.66, 3.99, 25.08], [-6.94, 4.65, 25.03], [-6.94, 1.99, 23.05], [-7.74, 5.48, 22.98], [-8.52, 3.35, 21.88], [-7.59, 1.31, 20.9], [-7.03, 4.79, 20.8], [-0.94, 1.83, 31.52], [-1.8, 5.43, 31.22], [-2.47, 3.23, 30.37], [-10.68, 4.03, 29.26], [-0.89, 4.6, 29.24], [-0.87, 1.92, 27.2], [-1.63, 5.41, 27.17], [-2.44, 3.27, 26.12], [-10.71, 4.0, 25.05], [-0.88, 4.64, 25.02], [-0.88, 1.94, 22.93], [-1.65, 5.45, 22.94], [-2.49, 3.34, 21.87], [-1.68, 1.24, 20.78], [-0.98, 4.73, 20.77], [-10.01, 4.68, 31.52], [-10.88, 2.57, 31.22], [-11.55, 0.38, 30.37], [-7.66, 1.18, 29.26], [-9.97, 1.75, 29.24], [-9.95, 4.78, 27.2], [-10.71, 2.56, 27.17], [-11.51, 0.42, 26.12], [-7.7, 1.15, 25.09], [-9.96, 1.79, 25.02], [-10.02, 4.79, 22.94], [-10.73, 2.57, 22.91], [-11.49, 0.46, 21.75], [-10.79, 3.93, 20.74], [-9.87, 1.78, 20.69], [-3.96, 4.68, 31.52], [-4.83, 2.57, 31.22], [-5.5, 0.38, 30.37], [-1.61, 1.18, 29.26], [-3.92, 1.75, 29.24], [-3.9, 4.78, 27.2], [-4.66, 2.56, 27.17], [-5.46, 0.42, 26.12], [-1.61, 1.15, 25.06], [-3.88, 1.77, 25.06], [-3.93, 4.79, 23.01], [-4.67, 2.54, 23.01], [-5.47, 0.44, 21.92], [-4.95, 3.86, 20.93], [-3.94, 1.84, 20.83]], "largest_force_eV_per_A": 0.011}, "run_times": ["structure search with the learned potential PET-MAD and D3 (90 atoms): 114 s on 16 vCPUs (AMD EPYC).", "r²SCAN+rVV10 relaxation of a slab in our DFT code, 3 runs (30 to 90 atoms): 32 to 256 s each on 16 vCPUs (AMD EPYC).", "r²SCAN+rVV10 single point of a slab in our DFT code, 3 runs (30 to 90 atoms): 38 to 252 s each on 16 vCPUs (AMD EPYC, Intel Xeon)."]}